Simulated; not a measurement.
{"material": "amorphous SiO₂/largely crystalline HfO₂ with an oxide layer of 75% Mg and 25% W", "family": "dipole layers between amorphous silica and largely crystalline hafnia", "design": {"dopant": "Mg", "codopant": "W", "share": 25}, "added_cations_1e14_per_cm2": {"Mg": 5.44, "W": 1.81}, "method": "Learned potentials made this structure. NEP89 quenched the two films, and PET-MAD relaxed them, and then, with every mass set to 25 u, melted the middle of the stack at 5000 K, held it at 3200 K for 4.5 ps, cooled it to 1400 K in 9 ps and then to 100 K, and relaxed it. r²SCAN at 500 eV (PAW, Γ point, dipole correction) then relaxed it for up to 12 steps, towards 0.12 eV/Å. Atoms tagged 0 stayed where the potentials put them, and those tagged 2 moved as one body. The undoped stacks' and crystalline oxides' values were calculated beforehand in the DFT code, with the same PAW files. A threshold shift is the vacuum step of a blank, which is the same stack with a layer of HfO₂, less this stack's.", "check_against_measurements": "This method missed its check: for six elements, differences between mean shifts were 0.32 V off, where 0.25 was allowed and predicting no change gives 0.44. That supports a large change's direction, and not its size. The other quantities are unchecked. No measured shift was compared for W.", "limits": "There is no silicon channel, gate metal or fixed charge, and the layer was put at the interface by hand. The potentials have no explicit long-range electrostatics. PET-MAD's energies favour large dipoles more than r²SCAN's do, so it probably exaggerates differences between layers. The slab's free faces can set its gap. The melt's height is fixed by an assumed volume for each oxide, which the added thickness mostly repeats.", "note": "This is one small glass. Its step scatters from glass to glass by 0.6 to 1.2 V, depending on the layer, so only the mean of many is a prediction. A state's shares are as the DFT code divides it among the atoms, and another division would give other shares.", "zero_of_the_shifts": "The blank only adds HfO₂ to HfO₂, which should shift nothing, yet its vacuum step lies 0.26 ± 0.05 V from that of the stack with no layer, for an unknown cause. So the zero of these shifts is unsure by about that much, and those from the blank were mostly more negative than the measured ones. This layer's mean shift is negative from the blank and positive from the stack with no layer, so the calculation doesn't show which way it moves a threshold.", "threshold_shift_of_all_cells_V": {"mean": -0.252, "standard_error": 0.067, "cells": 127, "mean_from_the_stack_with_no_layer": 0.016}, "r2SCAN": {"vacuum_step_hafnia_less_silica_eV": -1.295, "slab_gap_eV": 2.936, "highest_filled_state_shares": {"O": 0.95, "Si": 0.02, "Hf": 0.0, "Mg": 0.03, "W": 0.0}, "lowest_empty_state_shares": {"O": 0.38, "Si": 0.02, "Hf": 0.07, "Mg": 0.0, "W": 0.54}, "threshold_shift_V": 0.327, "largest_force_left_eV_per_angstrom": 0.108, "dopants": {"Mg": {"effective_coordination_number": 3.96, "oxygen_bond_angstrom": 2.003, "share_of_its_oxygens_on_Si": 0.56, "share_of_its_oxygens_on_Hf": 0.44}, "W": {"effective_coordination_number": 5.25, "oxygen_bond_angstrom": 1.876, "share_of_its_oxygens_on_Si": 0.36, "share_of_its_oxygens_on_Hf": 0.55}}, "Si_O_Si_bridges": 41, "oxygens_on_one_Si": 14, "O_O_bonds": 0}, "structure_from_the_learned_potentials": {"cell_angstrom": [10.5, 10.5, 29.0], "elements": "O O O Si O O Si O O Si Si Si O O Si Si O Si O Si O Si Si Si O O Si O Si O O O Si Si O O Si O O Si O O Si O O O O O O O O O O Si O Si Si O O Si O O O O O O O O Si O O O O Hf Hf O O O O O O O O Hf Hf O O Hf O O O Hf O O O O Hf Hf O O O O Hf O Hf O O O Hf O Hf Hf O O O O O Hf Hf Hf O O O Hf Hf O O Hf O Hf O O O Hf O Hf O O O O Hf O Hf O O O Mg O Mg O O O Mg O Mg O O Mg O W W O O Mg", "tags": "01101111001111000100001000001101110101111011110100001100111001111000101021211221222121121211111111222211122221221211122112212211122222112112221111111111111111111111", "positions_angstrom": [[9.99, 1.163, 5.496], [6.289, 2.026, 10.259], [7.464, 10.442, 11.392], [6.334, 0.602, 7.286], [10.246, 8.232, 9.437], [8.402, 7.03, 11.695], [7.69, 5.554, 11.951], [2.313, 8.684, 9.983], [8.33, 4.993, 7.988], [7.31, 4.896, 9.252], [10.431, 1.595, 9.419], [3.973, 8.65, 9.796], [0.639, 0.149, 9.784], [1.327, 3.884, 12.758], [10.016, 8.405, 7.876], [2.273, 7.023, 7.106], [2.165, 5.665, 6.208], [9.765, 7.514, 12.439], [5.89, 4.426, 8.572], [10.462, 2.546, 6.285], [2.137, 4.033, 8.277], [7.879, 7.685, 6.062], [2.827, 7.286, 14.206], [8.198, 4.75, 6.372], [9.816, 9.944, 7.376], [5.176, 10.099, 6.734], [4.969, 8.501, 6.956], [7.59, 0.715, 6.267], [1.284, 1.016, 14.519], [6.552, 6.317, 9.736], [8.616, 7.689, 7.5], [6.031, 5.676, 12.085], [1.502, 5.393, 12.236], [0.77, 9.122, 10.317], [2.608, 6.528, 8.631], [8.007, 4.52, 10.676], [9.007, 10.452, 6.05], [2.697, 6.142, 12.998], [4.09, 5.084, 10.205], [7.375, 0.902, 10.032], [5.245, 0.748, 12.71], [3.49, 7.952, 6.511], [5.253, 6.14, 10.712], [0.161, 8.747, 11.81], [8.868, 1.494, 9.774], [3.119, 2.24, 11.809], [8.546, 9.016, 5.299], [0.161, 6.194, 12.523], [6.987, 0.029, 8.651], [0.841, 7.789, 7.155], [8.214, 6.169, 5.529], [1.482, 3.083, 5.924], [4.465, 7.559, 10.94], [6.607, 10.318, 12.768], [6.249, 7.796, 6.218], [5.566, 3.624, 7.173], [2.641, 5.135, 9.436], [2.883, 1.141, 14.792], [0.73, 2.526, 10.508], [2.477, 4.132, 6.692], [10.492, 2.224, 7.868], [0.868, 2.041, 15.786], [6.101, 8.818, 13.09], [4.356, 10.052, 10.454], [1.37, 7.452, 14.942], [5.664, 2.043, 7.486], [4.088, 3.887, 6.545], [4.992, 8.235, 8.544], [1.519, 2.496, 11.938], [6.736, 4.058, 6.125], [1.582, 5.258, 10.621], [9.41, 3.754, 5.942], [3.527, 0.437, 21.687], [8.498, 0.339, 19.541], [2.114, 5.694, 22.172], [4.927, 7.02, 18.279], [2.237, 9.364, 19.932], [8.735, 2.195, 23.652], [8.737, 9.191, 23.653], [4.531, 3.743, 17.592], [0.999, 0.444, 21.887], [6.25, 3.945, 21.887], [0.677, 9.195, 23.699], [8.618, 5.912, 15.105], [10.031, 0.443, 23.279], [10.332, 3.78, 18.606], [0.92, 9.224, 17.036], [2.115, 9.194, 22.173], [7.875, 3.472, 17.79], [8.736, 5.695, 23.654], [5.81, 1.45, 16.229], [8.632, 4.079, 19.569], [7.797, 2.208, 20.071], [10.016, 1.162, 18.409], [7.652, 5.737, 20.089], [4.935, 2.216, 19.534], [3.331, 7.466, 19.322], [3.024, 2.576, 16.404], [8.778, 7.438, 21.695], [3.485, 9.191, 23.645], [8.779, 0.439, 21.696], [0.676, 2.195, 23.7], [1.026, 10.336, 18.587], [4.705, 9.369, 19.27], [0.672, 5.604, 17.646], [6.251, 0.446, 21.887], [3.526, 3.941, 21.689], [0.998, 3.944, 21.884], [4.778, 7.444, 23.274], [9.865, 4.567, 16.038], [7.367, 9.195, 22.18], [2.113, 2.195, 22.172], [6.737, 6.112, 15.503], [5.924, 2.194, 23.7], [2.042, 6.996, 17.933], [2.784, 0.888, 17.881], [9.956, 9.315, 19.485], [4.778, 0.443, 23.273], [10.031, 3.943, 23.278], [9.747, 2.781, 16.947], [2.326, 2.177, 20.067], [1.0, 7.443, 21.886], [6.252, 7.445, 21.889], [3.381, 3.759, 19.371], [4.778, 3.943, 23.273], [5.925, 5.693, 23.701], [7.209, 0.134, 17.974], [6.214, 8.558, 18.14], [7.819, 7.49, 18.0], [7.365, 2.195, 22.179], [3.484, 2.192, 23.643], [3.485, 5.695, 23.644], [0.678, 5.693, 23.699], [10.031, 7.443, 23.278], [4.018, 3.52, 15.007], [8.879, 7.499, 19.606], [3.528, 7.439, 21.688], [2.774, 5.59, 20.007], [7.412, 9.124, 20.056], [8.776, 3.942, 21.696], [7.366, 5.694, 22.181], [5.925, 9.196, 23.7], [3.839, 0.603, 19.642], [10.214, 6.1, 19.3], [0.891, 1.43, 13.001], [9.318, 7.714, 14.037], [6.134, 2.588, 17.975], [6.162, 9.139, 16.148], [4.1, 2.119, 13.597], [8.874, 9.4, 16.016], [0.582, 10.068, 14.63], [4.045, 6.743, 15.148], [4.873, 5.146, 15.955], [8.269, 5.029, 13.364], [5.722, 7.74, 14.735], [3.198, 8.708, 13.629], [7.372, 0.281, 14.133], [4.331, 9.266, 12.32], [9.955, 6.983, 16.53], [7.159, 0.31, 15.973], [10.433, 8.604, 15.621], [2.075, 3.981, 17.562], [8.529, 1.484, 16.059], [4.613, 1.421, 10.86]]}, "structure_after_r2SCAN": {"cell_angstrom": [10.5, 10.5, 29.0], "elements": "O O O Si O O Si O O Si Si Si O O Si Si O Si O Si O Si Si Si O O Si O Si O O O Si Si O O Si O O Si O O Si O O O O O O O O O O Si O Si Si O O Si O O O O O O O O Si O O O O Hf Hf O O O O O O O O Hf Hf O O Hf O O O Hf O O O O Hf Hf O O O O Hf O Hf O O O Hf O Hf Hf O O O O O Hf Hf Hf O O O Hf Hf O O Hf O Hf O O O Hf O Hf O O O O Hf O Hf O O O Mg O Mg O O O Mg O Mg O O Mg O W W O O Mg", "tags": "01101111001111000100001000001101110101111011110100001100111001111000101021211221222121121211111111222211122221221211122112212211122222112112221111111111111111111111", "positions_angstrom": [[9.99, 1.163, 5.496], [6.354, 2.058, 10.225], [7.532, 10.425, 11.309], [6.334, 0.602, 7.286], [10.254, 8.252, 9.435], [8.45, 7.051, 11.645], [7.719, 5.59, 11.928], [2.328, 8.693, 9.946], [8.33, 4.993, 7.988], [7.31, 4.896, 9.252], [10.464, 1.614, 9.408], [3.981, 8.659, 9.784], [0.668, 0.167, 9.764], [1.402, 3.896, 12.728], [10.016, 8.405, 7.876], [2.273, 7.023, 7.106], [2.165, 5.665, 6.208], [9.806, 7.528, 12.402], [5.89, 4.426, 8.572], [10.462, 2.546, 6.285], [2.137, 4.033, 8.277], [7.879, 7.685, 6.062], [2.895, 7.3, 14.148], [8.198, 4.75, 6.372], [9.816, 9.944, 7.376], [5.176, 10.099, 6.734], [4.969, 8.501, 6.956], [7.59, 0.715, 6.267], [1.408, 1.026, 14.394], [6.555, 6.327, 9.717], [8.616, 7.689, 7.5], [6.059, 5.716, 12.071], [1.537, 5.413, 12.214], [0.796, 9.14, 10.294], [2.608, 6.528, 8.631], [8.019, 4.537, 10.67], [9.007, 10.452, 6.05], [2.746, 6.184, 12.922], [4.096, 5.102, 10.209], [7.422, 0.917, 9.996], [5.328, 0.746, 12.619], [3.49, 7.952, 6.511], [5.263, 6.162, 10.704], [0.213, 8.753, 11.788], [8.906, 1.52, 9.753], [3.2, 2.301, 11.706], [8.546, 9.016, 5.299], [0.192, 6.201, 12.525], [6.987, 0.029, 8.651], [0.841, 7.789, 7.155], [8.214, 6.169, 5.529], [1.482, 3.083, 5.924], [4.477, 7.581, 10.931], [6.687, 10.313, 12.679], [6.249, 7.796, 6.218], [5.566, 3.624, 7.173], [2.647, 5.137, 9.43], [3.008, 1.167, 14.644], [0.782, 2.565, 10.456], [2.477, 4.132, 6.692], [10.492, 2.224, 7.868], [0.993, 2.06, 15.643], [6.165, 8.826, 13.006], [4.364, 10.074, 10.407], [1.436, 7.444, 14.88], [5.664, 2.043, 7.486], [4.088, 3.887, 6.545], [4.992, 8.235, 8.544], [1.601, 2.532, 11.863], [6.736, 4.058, 6.125], [1.577, 5.273, 10.6], [9.41, 3.754, 5.942], [3.643, 0.507, 21.502], [8.621, 0.417, 19.364], [2.231, 5.764, 21.987], [5.046, 7.086, 18.132], [2.357, 9.438, 19.765], [8.851, 2.266, 23.467], [8.853, 9.261, 23.468], [4.669, 3.772, 17.438], [1.116, 0.515, 21.702], [6.367, 4.016, 21.702], [0.794, 9.265, 23.514], [8.691, 5.977, 15.068], [10.147, 0.514, 23.094], [10.484, 3.827, 18.452], [1.045, 9.3, 16.905], [2.232, 9.264, 21.988], [8.018, 3.577, 17.616], [8.852, 5.766, 23.469], [5.914, 1.504, 16.051], [8.778, 4.177, 19.392], [7.922, 2.287, 19.88], [10.135, 1.236, 18.249], [7.762, 5.812, 19.914], [5.062, 2.278, 19.395], [3.458, 7.544, 19.168], [3.166, 2.607, 16.251], [8.895, 7.509, 21.51], [3.602, 9.262, 23.46], [8.895, 0.51, 21.511], [0.793, 2.265, 23.515], [1.149, 10.42, 18.442], [4.83, 9.432, 19.136], [0.82, 5.668, 17.498], [6.368, 0.517, 21.702], [3.642, 4.011, 21.504], [1.114, 4.014, 21.699], [4.895, 7.514, 23.089], [10.035, 4.646, 15.899], [7.483, 9.265, 21.995], [2.23, 2.265, 21.987], [6.809, 6.165, 15.429], [6.041, 2.264, 23.516], [2.16, 7.086, 17.796], [2.928, 0.951, 17.706], [10.076, 9.385, 19.308], [4.894, 0.513, 23.088], [10.147, 4.014, 23.093], [9.888, 2.85, 16.788], [2.437, 2.234, 19.879], [1.116, 7.514, 21.701], [6.368, 7.516, 21.704], [3.492, 3.822, 19.191], [4.895, 4.014, 23.088], [6.042, 5.764, 23.516], [7.308, 0.228, 17.831], [6.332, 8.624, 17.997], [7.912, 7.531, 17.842], [7.482, 2.265, 21.994], [3.6, 2.262, 23.458], [3.602, 5.766, 23.459], [0.795, 5.763, 23.514], [10.147, 7.513, 23.093], [4.156, 3.561, 14.861], [9.003, 7.565, 19.424], [3.644, 7.51, 21.503], [2.88, 5.649, 19.826], [7.535, 9.184, 19.874], [8.892, 4.013, 21.511], [7.482, 5.765, 21.996], [6.041, 9.266, 23.515], [3.972, 0.672, 19.47], [10.308, 6.13, 19.14], [0.991, 1.424, 12.882], [9.36, 7.764, 13.989], [6.291, 2.639, 17.841], [6.269, 9.208, 16.016], [4.235, 2.17, 13.471], [8.99, 9.502, 15.935], [0.713, 10.072, 14.504], [4.108, 6.743, 15.077], [5.001, 5.158, 15.822], [8.305, 5.081, 13.341], [5.76, 7.782, 14.66], [3.292, 8.729, 13.607], [7.507, 0.296, 13.998], [4.386, 9.325, 12.286], [10.038, 7.07, 16.472], [7.281, 0.378, 15.83], [10.528, 8.657, 15.528], [2.219, 4.05, 17.377], [8.628, 1.579, 15.906], [4.663, 1.436, 10.76]]}, "run_times": ["melt and quench of 2 cells with the learned potential PET-MAD, 64 runs (164 atoms): 1,999 to 5,488 s each on 4 vCPUs (AMD EPYC, Intel Xeon).", "r²SCAN relaxation, 128 runs (164 atoms): 104 to 896 s each on 16 vCPUs (AMD EPYC, Intel Xeon).", "HSE06 single point, 4 runs (164 atoms): 408 to 715 s each on 16 vCPUs (AMD EPYC, Intel Xeon)."]}